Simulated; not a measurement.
{"formula": "Ba6SeS3Br2", "space_group": "C2/m", "property": "relaxed structure and formation energy", "method": {"name": "r²SCAN+rVV10", "program": "dft", "known_error": "On compounds with a large volume per atom in our tests, it missed measured formation enthalpies by 0.06 eV per atom and volumes by 1.7% on average. Its competing phases and elements may have used any of our builds. Put on one zero, their energies agreed within 0.13 meV per atom in nine of ten, but about one magnetic run in fifty ended in another state."}, "notes": ["A learned potential took the relaxation's first steps, and DFT finished it. No distortion of lower symmetry was looked for, except any that an order of spins or orbitals brings, so the crystal may be unstable against one.", "The hull is built from a list of measured and predicted phases of these elements, in the same method. Most of those were relaxed by a learned potential and then loosely by DFT, which in a few left the potential's cell as it was.", "The states at the Fermi level are averaged over about 0.1 eV.", "A label such as Ba1 counts that element's sites, in the structure's order.", "Our list of phases has no other structure of this formula, so none was compared."], "values": {"formation_energy_eV_per_atom": -2.288, "energy_above_hull_meV_per_atom": 0, "cohesive_energy_eV_per_atom": 4.64, "band_gap_eV": 0.0, "states_at_fermi_level_per_eV_per_atom": 0.34, "unenhanced_sommerfeld_coefficient_mJ_per_K2_per_mol_of_atoms": 0.8, "density_g_per_cm3": 4.75, "volume_Å3_per_atom": 33.75, "magnetic_order": "none", "dimensions_of_bonding": 3, "is_polar": false, "nearest_neighbours_Å": {"Ba–S": 3.12, "Ba–Se": 3.26, "Ba–Br": 3.35}, "neighbours": {"Ba1": "3 S (2 at 3.14 and 1 at 3.21 Å), 1 Se at 3.26 Å and 2 Br at 3.35 Å [BaS₃SeBr₂ octahedron, angles 86 to 94°]", "Ba2": "3 S (2 at 3.12 and 1 at 3.19 Å), 1 Se at 3.27 Å and 2 Br at 3.35 Å [BaS₃SeBr₂ octahedron, angles 86 to 94°]", "Se": "6 Ba (2 at 3.26 and 4 at 3.27 Å)", "S1": "6 Ba (4 at 3.12 and 2 at 3.21 Å)", "S2": "6 Ba (2 at 3.12, 2 at 3.14 and 2 at 3.19 Å)", "Br": "6 Ba at 3.35 Å"}, "lowest_mixture_of_other_formulas": [{"formula": "Ba2SBr", "space_group": "R-3m", "share_of_atoms": 0.5, "formation_energy_eV_per_atom": -2.198, "structure_is_from": "Alexandria"}, {"formula": "Ba6S5Br", "space_group": "C2/m", "share_of_atoms": 0.3, "formation_energy_eV_per_atom": -2.381, "structure_is_from": "Alexandria"}, {"formula": "Ba6Se5Br", "space_group": "C2/m", "share_of_atoms": 0.2, "formation_energy_eV_per_atom": -2.335, "structure_is_from": "Alexandria"}], "energy_above_that_mixture_meV_per_atom": -7}, "structure": {"cell": {"a": 7.881, "b": 13.648, "c": 7.972, "beta": 109.18}, "sites": [["Ba", "4i", 0.2347, 0, 0.7305], ["Ba", "8j", 0.2475, 0.3376, 0.7297], ["Se", "2a", 0, 0, 0], ["S", "2d", 0, 0.5, 0.5], ["S", "4h", 0, 0.1683, 0.5], ["Br", "4g", 0, 0.3334, 0]], "relaxed_in": "r²SCAN+rVV10", "before_relaxation": {"source": "a calculated one from the Alexandria database", "space_group": "C2/m", "cell": {"a": 7.983, "b": 13.8, "c": 8.088, "beta": 109.16}, "sites": [["Ba", "4i", 0.2324, 0, 0.729], ["Ba", "8j", 0.2476, 0.3384, 0.7278], ["Se", "2a", 0, 0, 0], ["S", "2d", 0, 0.5, 0.5], ["S", "4h", 0, 0.1685, 0.5], ["Br", "4g", 0, 0.3335, 0]]}}, "notes_on_the_results": {"notes": ["Through its 1 Se, 3 S and 2 Br, each Ba shares edges with 12 Ba, and corners with 6 Ba (Ba–S/Se/Br–Ba 177 to 180°).", "The formation energy is relative to bcc Ba, trigonal Se, orthorhombic S₈ and solid Br₂.", "The relaxed crystal is itself among the listed phases, one from Alexandria.", "No moments survive from a start with parallel spins."]}, "run_times": {"relaxation_and_ground_state": ["The learned potential PET-MAD, first guess at the structure, which DFT may not use (12 atoms): 12 s on 4 vCPUs (AMD EPYC).", "r²SCAN+rVV10 single point, 4 runs (12 atoms): from 11 s (84 k-points, light settings) to 74 s (240 k-points) on 4 vCPUs, summing to 2.5 min.", "r²SCAN+rVV10 relaxation (12 atoms, 96 k-points, 4 steps): 80 s on 4 vCPUs (AMD EPYC 7R43).", "r²SCAN+rVV10 single point with band energies (12 atoms, 5×5×5 k-mesh, bands at 193 k-points): 60 s on 4 vCPUs (Intel Xeon Platinum 8488C).", "Together these used 20 vCPU-minutes."]}}